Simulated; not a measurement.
{"formula": "Fe5Ga2Al", "space_group": "I4/mmm", "property": "electric field gradients and quadrupole couplings", "method": {"name": "r²SCAN", "program": "dft", "known_error": "In our tests on 74 crystals, none a known magnet or with a U, 83 quadrupole couplings lay typically 10% from the measured ones, but small ones can be far off, and in four salts with nearly degenerate d orbitals Fe's Mössbauer splittings were mostly 1.6 to 3 times too large."}, "notes": ["The gradients are for atoms at rest. Vzz is the tensor's principal value of largest size. A coupling is the size of eQVzz/h, for the isotope's tabulated quadrupole moment Q (Stone, IAEA, INDC(NDS)-0833, 2021). A site's number counts its element's sites in the structure's order.", "The gradients are those of the magnetic state, whose order, uneven filling of the orbitals or slight distortion can give a site a gradient or an asymmetry that the structure's symmetry forbids. Where it makes a site's atoms differ, the largest is given. An NQR line leaves out the hyperfine field of that order, which would split it.", "The remaining notes are on the crystal's structure and ground state.", "r²SCAN puts the magnetic metals Cr, Fe and Co too low in energy beside many of their compounds, so one that has been made can seem unstable, most of all where that element is among its competing phases.", "r²SCAN can give a metal moments that are too large, or that the real one lacks, and can choose the wrong order."], "caution": "Some of these results are doubtful; see the notes after them.", "structure": {"cell": {"a": 4.345, "c": 10.667}, "sites": [["Fe", "2a", 0, 0, 0], ["Fe", "8g", 0, 0.5, 0.1236], ["Ga", "4e", 0, 0, 0.2447], ["Al", "2b", 0, 0, 0.5]], "relaxed_in": "r²SCAN", "starting_structure": "a calculated one from the Alexandria database"}, "values": {"sites": {"Fe1": {"Vzz_1e21_V_per_m2": 0.87, "asymmetry": 0.0}, "Fe2": {"Vzz_1e21_V_per_m2": 2.4, "asymmetry": 0.55}, "Ga": {"Vzz_1e21_V_per_m2": -2.01, "asymmetry": 0.0, "isotope": "69Ga", "quadrupole_coupling_size_MHz": 8.32, "highest_NQR_line_MHz": 4.16}, "Al": {"Vzz_1e21_V_per_m2": 1.55, "asymmetry": 0.0, "Vzz_axis": "along c (towards a neighbouring Ga)", "isotope": "27Al", "quadrupole_coupling_size_MHz": 5.5, "highest_NQR_line_MHz": 1.65}}}, "ground_state": {"method": "r²SCAN", "program": "dft", "energy_above_hull_meV_per_atom": 91, "magnetic_order": "ferromagnetic"}, "notes_on_the_results": {"notes": ["By Löwdin's projections, Al's p orbital along the axis of Vzz holds 0.74 electrons, and the two across it 0.98 each on average. These counts move charge from anions to cations, so they compare only between sites with like neighbours, and to about 0.03 electron. In our tests such counts followed large changes of a gradient, but not always those of about 10%.", "At Fe1, Fe2 and Ga, a coarser mesh of k-points may change the gradient by up to a quarter, or by 0.04 × 10²¹ V/m² where it is small."]}, "run_times": {"this_property": ["r²SCAN single point with electric field gradients, 2 runs (8 atoms, spin-polarised): 28 s (1,944 k-points) and 62 s (4,000 k-points) on 16 vCPUs (AMD EPYC).", "r²SCAN single point (8 atoms, 864 k-points, spin-polarised): 51 s on 4 vCPUs (AMD EPYC).", "Together these used 27 vCPU-minutes."]}}